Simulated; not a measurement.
{"series": "Guests making the same hops into vacancies of amorphous TaN, in which only the guest changes", "guest": "B", "host": "amorphous TaN", "what": "One B atom on a site of Ta, hopping into a vacancy of that site's element beside it. A real glass needn't diffuse by vacancies, which can close up, above all when it's warm.", "method": "Plane-wave PAW DFT in our DFT code, in neutral cells at the host's own lattice, with a Gaussian smearing of 0.1 eV and no vibrational terms. r²SCAN relaxed the atoms to about 0.025 eV/Å, and ran climbing-image elastic bands to 0.06, at the one k-point (¼, ¼, ¼) and without the program's default test that a top has only one unstable direction. Its energies are single points with a search for lower electronic states, on a shifted 2×2×2 mesh, with a smooth cutoff centred on 510 eV, and are extrapolated to no smearing. PBEsol and RPBE have the same structures, scaled to the host's volume in that functional, with no relaxation or search of their own, so a very low barrier can come out negative. They start from r²SCAN's state, or for a foreign guest from V to Ni afresh, with a moment on it.", "search": "The learned potential PET-MAD-S 1.6 tried 24 random vacancies, each with up to three of its nearest like atoms. 23 stayed open at both ends of a hop with a barrier, and each took its easiest such hop. r²SCAN ran 12 of them for the host's own atom, and these are among those that it confirmed. So they aren't a fair sample of all its sites, and probably favour that atom over a guest. A guest starts from that atom's band. The potential also relaxed three bowed paths for it, and r²SCAN ran the lowest that went another way, if that was about as low. Other neighbours' hops, and the vacancy's way back round the guest, weren't tried.", "definitions": "The substitution energy is that of exchanging a host atom for the guest, with both elements as reservoirs. It and the binding count from any lower state to which the host relaxed once its atom was put back (host_settled_by_eV). A vacancy's formation energy is against its own element too. The binding is positive where the guest makes the vacancy cheaper to form. The barrier is the path's top over its start. The activation over the host's own atom is the guest's barrier, less that atom's on the same hop and less the binding. An element's reference is its crystal, relaxed in each functional: α-rhombohedral B; body-centred cubic Ta. A rate is (kT/h) exp(−barrier/kT), with that prefactor assumed, for a guest that is already at the start. It ignores the hop back, and so is no rate of diffusion. Neighbours lie within 0.45 Å of the sum of the two covalent radii. Charges and volumes are Bader's, and are null where the program warned of unstable basins at or beside the guest, and for Be, whose charges proved erratic. Moments are Hirshfeld's, and in a host that is otherwise no magnet a small one on the cell alone may be an artefact. atoms_near lists those within 3.6 Å of the guest, by their x, y and z from it in Å. band is at the one k-point, and gives each image's distance of the guest from its start in Å, and its energy in eV. Of the other bands, an unfinished one was usually stopped as too high, so its top is no saddle, and one to no well ends under 0.05 eV below its top. band's_warnings are the program's own codes. estimated_change_at_a_relaxed_volume_eV comes from the pressures and the bulk modulus, and isn't included in any value.", "lab_check": "This sort of host hasn't been checked. In metallic glasses, changes between guests in the main method's mean activation over the host's own atom missed those in measured activation energies of diffusion by 105% of their size.", "known_errors": "Sites differ, and one guest's barriers in one host scatter by a median 60% of their mean. A missed path leaves a barrier too high. Twice as many bowed paths from another seed moved 48 barriers by a mean of 0.000 eV (0.0% of their mean size). Going from the one k-point to the mesh moved 1309 barriers of voids and vacancies by a mean of 0.05 eV (5% of their mean size), and a 3×3×3 mesh then moved 16 voids' barriers by a mean of 0.02 eV (1% of their mean size). VASP's r²SCAN, on the same structures, differed from 23 barriers by a mean of 0.005 eV (0.5% of their mean size). The test of a top's order left 13 voids' barriers unchanged, 12 of them in metallic glasses. Three more, in trial cells of nitrides, gave no comparison, as the repeat found a lower start. No larger cell was tried.", "the_host": {"cells": "3 periodic cells with no surface, chosen from four or five for a low energy and no strong Bragg peak, though so small a cell can be partly ordered or demixed. Learned potentials quenched them from the melt (NEP89, under 1 GPa, at about 600 K/ps; PET-MAD-S 1.6 at about 300 K/ps), with springs to keep hot anions from pairing. The learned PET-MAD-S 1.6 annealed each briefly and kept whichever of 430 or more local disturbances, swaps of unlike atoms among them, lowered it, and r²SCAN relaxed it to about zero stress. Such a glass can still settle further, and a deposited film can be more porous, less pure or crystalline.", "atoms_in_a_cell": {"N": 56, "Ta": 56}, "in_r²SCAN_without_spin": {"density_g_cm3": 13.41, "one_cell's_rough_bulk_modulus_GPa": 250, "states_at_the_Fermi_level_per_eV_and_atom": 0.26, "mean_Bader_charges_e": {"N": -1.7, "Ta": 1.7}}}, "over_the_hops": {"on_Ta_sites": {"substitution_energy_eV": {"count": 4, "mean": {"r²SCAN": 1.68, "PBEsol": 1.85, "RPBE": 1.38}, "r²SCAN's_range": [1.24, 1.99], "r²SCAN's_standard_error": 0.18, "methods'_agreement_beyond_0.05_eV": {"on_each_member's_sign": {"agree": 4, "disagree": 0}, "on_each_pair's_order": {"agree": 5, "disagree": 1}}}, "binding_to_the_vacancy_eV": {"count": 3, "mean": {"r²SCAN": 0.56, "PBEsol": 0.52, "RPBE": 0.67}, "r²SCAN's_range": [-0.33, 1.15], "r²SCAN's_standard_error": 0.45, "methods'_agreement_beyond_0.05_eV": {"on_each_member's_sign": {"agree": 3, "disagree": 0}, "on_each_pair's_order": {"agree": 2, "disagree": 1}}}, "barrier_eV": {"count": 3, "mean": {"r²SCAN": 1.77, "PBEsol": 1.71}, "r²SCAN's_range": [0.49, 2.89], "r²SCAN's_standard_error": 0.7, "methods'_agreement_beyond_0.05_eV": {"on_each_member's_sign": {"agree": 3, "disagree": 0}, "on_each_pair's_order": {"agree": 3, "disagree": 0}}}, "activation_over_the_host's_own_atom_eV": {"count": 3, "mean": {"r²SCAN": -0.49, "PBEsol": -0.55, "RPBE": -0.58}, "r²SCAN's_range": [-0.81, -0.19], "r²SCAN's_standard_error": 0.18, "methods'_agreement_beyond_0.05_eV": {"on_each_member's_sign": {"agree": 3, "disagree": 0}, "on_each_pair's_order": {"agree": 2, "disagree": 1}}}}}, "hops": [{"hop": 1, "cell": 1, "between_sites_of": "Ta", "left_the_site": "With no vacancy beside it, the guest slid 1.4 Å off the site.", "doubts": ["At the start, the guest lies over 1 Å from its place in the hop of the host's own atom."], "barrier_eV": {"r²SCAN": 1.93, "PBEsol": 1.71, "RPBE": 1.96}, "end_over_start_eV": {"r²SCAN": 1.24, "PBEsol": 0.84, "RPBE": 1.25}, "substitution_energy_eV": {"r²SCAN": 1.95, "PBEsol": 2.17, "RPBE": 1.7}, "binding_to_the_vacancy_eV": {"r²SCAN": 1.15, "PBEsol": 0.68, "RPBE": 1.12}, "activation_over_the_host's_own_atom_eV": {"r²SCAN": -0.48, "PBEsol": -0.3, "RPBE": -0.41}, "barrier_of_the_host's_own_atom_eV": {"r²SCAN": 1.26, "PBEsol": 1.33, "RPBE": 1.25}, "vacancy's_formation_energy_with_no_guest_eV": {"r²SCAN": 1.42, "PBEsol": 1.67, "RPBE": 1.04}, "log10_of_the_hop's_rate_per_s": {"100 °C": {"r²SCAN": -13.2, "PBEsol": -10.2, "RPBE": -13.6, "spread": 3.4}, "400 °C": {"r²SCAN": -1.3, "PBEsol": 0.3, "RPBE": -1.5, "spread": 1.8}}, "host_settled_by_eV": {"r²SCAN": 0.24}, "in_r²SCAN": {"with_no_vacancy": {"distance_from_the_site_Å": 1.4, "neighbours": {"N": {"count": 2, "shortest_Å": 1.44, "mean_Å": 1.44}, "Ta": {"count": 4, "shortest_Å": 2.23, "mean_Å": 2.62}}, "charge_e": 1.29, "volume_Å³": 5.8, "moment_μB": 0.0}, "at_the_start": {"neighbours": {"N": {"count": 2, "shortest_Å": 1.36, "mean_Å": 1.36}, "Ta": {"count": 2, "shortest_Å": 2.48, "mean_Å": 2.56}}, "charge_e": 1.92, "volume_Å³": 3.9, "moment_μB": 0.0, "atoms_near": "N 0.36 1.09 0.72; N 0.08 -0.92 -1.00; Ta -0.83 0.05 2.33; Ta -1.25 -2.32 0.18; N 0.19 -1.82 1.98; Ta -0.79 2.80 1.11; N -2.62 -1.35 -1.01; Ta -1.26 -1.13 -2.64; Ta 2.04 2.45 0.58; N -2.46 1.31 1.69; Ta 1.25 -2.54 -1.68; N 2.74 -2.04 -0.31; Ta -3.35 -0.37 0.79; N 3.33 0.73 0.72; N 0.49 3.41 -0.62"}, "at_the_top": {"neighbours": {"N": {"count": 1, "shortest_Å": 1.37, "mean_Å": 1.37}, "Ta": {"count": 2, "shortest_Å": 2.72, "mean_Å": 2.79}}, "charge_e": 0.91, "volume_Å³": 11.0, "moment_μB": 0.0}, "moving_most_across_the_top": "the guest", "at_the_end": {"neighbours": {"N": {"count": 2, "shortest_Å": 1.41, "mean_Å": 1.43}, "Ta": {"count": 2, "shortest_Å": 2.59, "mean_Å": 2.68}}, "charge_e": 1.43, "volume_Å³": 9.0, "moment_μB": 0.0}, "jump_Å": 1.59, "neighbours_left_behind": 3, "other_atoms_that_moved_over_1_Å": ["N 1.3", "N 1.1"], "band": [[0.0, 0.0], [0.0, 0.74], [0.1, 0.83], [0.0, 0.17], [0.1, 0.36], [0.0, 0.48], [0.0, 0.56], [0.1, 0.62], [0.8, 1.11], [1.2], [1.6, 1.04]], "other_bands'_tops_eV": ["1.74"], "moved_with_spin": false, "rise_in_the_cell's_pressure_from_start_to_top_GPa": -1.25, "estimated_change_at_a_relaxed_volume_eV": {"barrier": 0.0}}}, {"hop": 2, "cell": 2, "between_sites_of": "Ta", "doubts": ["Some of these results are doubtful; see the notes after them."], "barrier_eV": {"r²SCAN": 0.49, "PBEsol": 0.59, "RPBE": 0.5}, "end_over_start_eV": {"r²SCAN": -0.16, "PBEsol": 0.01, "RPBE": 0.04}, "substitution_energy_eV": {"r²SCAN": 1.55, "PBEsol": 1.53, "RPBE": 1.27}, "binding_to_the_vacancy_eV": {"r²SCAN": -0.33, "PBEsol": -0.18, "RPBE": -0.31}, "activation_over_the_host's_own_atom_eV": {"r²SCAN": -0.81, "PBEsol": -0.85, "RPBE": -0.87}, "barrier_of_the_host's_own_atom_eV": {"r²SCAN": 1.63, "RPBE": 1.68}, "vacancy's_formation_energy_with_no_guest_eV": {"r²SCAN": 2.39, "PBEsol": 2.97, "RPBE": 1.88}, "log10_of_the_hop's_rate_per_s": {"100 °C": {"r²SCAN": 6.2, "PBEsol": 4.9, "RPBE": 6.1, "spread": 1.3}, "400 °C": {"r²SCAN": 9.5, "PBEsol": 8.7, "RPBE": 9.4, "spread": 0.8}}, "in_r²SCAN": {"with_no_vacancy": {"distance_from_the_site_Å": 1.0, "neighbours": {"N": {"count": 3, "shortest_Å": 1.48, "mean_Å": 1.5}, "Ta": {"count": 2, "shortest_Å": 2.37, "mean_Å": 2.42}}, "charge_e": 2.02, "volume_Å³": 2.6, "moment_μB": 0.0}, "at_the_start": {"neighbours": {"N": {"count": 3, "shortest_Å": 1.46, "mean_Å": 1.5}, "Ta": {"count": 1, "shortest_Å": 2.54, "mean_Å": 2.54}}, "charge_e": 2.23, "volume_Å³": 2.2, "moment_μB": 0.0}, "at_the_top": {"neighbours": {"N": {"count": 2, "shortest_Å": 1.37, "mean_Å": 1.38}, "Ta": {"count": 1, "shortest_Å": 2.68, "mean_Å": 2.68}}, "charge_e": 2.16, "volume_Å³": 2.9, "moment_μB": 0.0, "atoms_near": "N 1.12 -0.57 -0.54; N -0.99 0.94 0.30; N -0.74 -1.86 0.89; Ta -0.14 -2.47 -1.02; N 2.11 0.93 1.95; N 1.04 2.26 -1.89; N -0.25 0.42 3.15; Ta -2.76 1.55 -0.68; Ta -0.76 3.11 0.53; N -2.59 0.28 -2.14; Ta 2.58 -1.15 -1.85; Ta -2.16 1.32 2.29; N 0.84 -1.80 -2.78; N 2.41 -1.82 1.63; Ta -1.25 -1.45 2.96; N -2.89 -0.75 1.91; Ta -2.83 -2.12 0.30; N -2.06 -2.47 -1.53"}, "moving_most_across_the_top": "the guest", "at_the_end": {"neighbours": {"N": {"count": 3, "shortest_Å": 1.48, "mean_Å": 1.51}, "Ta": {"count": 1, "shortest_Å": 2.52, "mean_Å": 2.52}}, "charge_e": 2.23, "volume_Å³": 2.4, "moment_μB": 0.0}, "jump_Å": 1.45, "neighbours_left_behind": 2, "other_atoms_that_moved_over_1_Å": [], "band": [[0.0, 0.0], [0.4, 0.5], [0.8, 0.39], [1.0, 0.3], [1.3, 0.2], [1.9, -0.64], [2.0, -0.58], [1.9, -0.41], [1.7, -0.22], [1.5, -0.18], [1.4, -0.08]], "band's_warnings": ["neb_end_point"], "other_bands'_tops_eV": ["0.50"], "moved_with_spin": false, "rise_in_the_cell's_pressure_from_start_to_top_GPa": 0.29, "estimated_change_at_a_relaxed_volume_eV": {"barrier": 0.01}}, "notes_on_the_results": {"doubts": ["Between its ends the band dips 0.6 eV below both, so the barrier isn't that of leaving the lowest state on the way.", "At the end, the guest lies over 1 Å from its place in the hop of the host's own atom."]}}, {"hop": 3, "cell": 2, "between_sites_of": "Ta", "no_barrier": "From both sites the guest relaxed to within 1 Å of one place, so it makes no hop between them.", "no_binding": "The guest's places with and without the vacancy are 1.8 Å apart, so the difference between two sites might count as binding.", "doubts": ["At the start, the guest lies over 1 Å from its place in the hop of the host's own atom."], "substitution_energy_eV": {"r²SCAN": 1.99, "PBEsol": 2.28, "RPBE": 1.52}, "barrier_of_the_host's_own_atom_eV": {"r²SCAN": 1.21, "PBEsol": 1.28, "RPBE": 1.1}, "vacancy's_formation_energy_with_no_guest_eV": {"r²SCAN": 2.35, "PBEsol": 2.76, "RPBE": 1.87}, "in_r²SCAN": {"with_no_vacancy": {"distance_from_the_site_Å": 0.4, "neighbours": {"N": {"count": 3, "shortest_Å": 1.44, "mean_Å": 1.48}, "Ta": {"count": 4, "shortest_Å": 2.64, "mean_Å": 2.78}}, "charge_e": 2.15, "volume_Å³": 2.2, "moment_μB": 0.0}, "at_the_start": {"neighbours": {"N": {"count": 2, "shortest_Å": 1.38, "mean_Å": 1.39}, "Ta": {"count": 2, "shortest_Å": 2.47, "mean_Å": 2.58}}, "charge_e": 1.92, "volume_Å³": 3.6, "moment_μB": 0.0, "atoms_near": "N 0.06 1.35 0.30; N -0.45 -1.20 -0.58; N 2.37 -0.39 -0.21; Ta 1.32 -2.02 0.55; Ta 1.92 0.54 1.81; N -0.23 -2.14 2.02; Ta -1.68 -2.45 0.62; N -2.74 1.23 0.43; Ta -1.49 2.78 -0.25; N -1.63 0.01 -2.83; N 0.80 -0.28 3.28; Ta 1.41 3.09 0.27; Ta -1.37 -1.94 -2.62; N 2.10 2.39 -1.61"}}}, {"hop": 4, "cell": 3, "between_sites_of": "Ta", "left_the_site": "With no vacancy beside it, the guest slid 1.2 Å off the site.", "doubts": ["At the start, the guest lies over 1 Å from its place in the hop of the host's own atom.", "Some of these results are doubtful; see the notes after them."], "barrier_eV": {"r²SCAN": 2.89, "PBEsol": 2.83, "RPBE": 2.75}, "end_over_start_eV": {"r²SCAN": 0.99, "PBEsol": 1.36, "RPBE": 1.08}, "substitution_energy_eV": {"r²SCAN": 1.24, "PBEsol": 1.43, "RPBE": 1.02}, "binding_to_the_vacancy_eV": {"r²SCAN": 0.86, "PBEsol": 1.05, "RPBE": 1.2}, "activation_over_the_host's_own_atom_eV": {"r²SCAN": -0.19, "PBEsol": -0.5, "RPBE": -0.47}, "barrier_of_the_host's_own_atom_eV": {"r²SCAN": 2.21, "PBEsol": 2.28, "RPBE": 2.02}, "vacancy's_formation_energy_with_no_guest_eV": {"PBEsol": 2.16, "RPBE": 1.32}, "log10_of_the_hop's_rate_per_s": {"100 °C": {"r²SCAN": -26.1, "PBEsol": -25.3, "RPBE": -24.3, "spread": 1.8}, "400 °C": {"r²SCAN": -8.5, "PBEsol": -8.0, "RPBE": -7.5, "spread": 1.0}}, "in_r²SCAN": {"with_no_vacancy": {"distance_from_the_site_Å": 1.2, "neighbours": {"N": {"count": 3, "shortest_Å": 1.45, "mean_Å": 1.46}, "Ta": {"count": 5, "shortest_Å": 2.44, "mean_Å": 2.65}}, "charge_e": 2.15, "volume_Å³": 2.6, "moment_μB": 0.0}, "at_the_start": {"neighbours": {"N": {"count": 2, "shortest_Å": 1.43, "mean_Å": 1.45}, "Ta": {"count": 5, "shortest_Å": 2.21, "mean_Å": 2.47}}, "charge_e": 1.0, "volume_Å³": 5.1, "moment_μB": 0.0, "atoms_near": "N -0.43 1.32 0.32; N -0.46 -1.36 -0.28; Ta 1.90 -1.11 0.02; Ta 1.09 1.51 -1.40; Ta 0.63 0.63 2.42; Ta -0.41 -1.92 1.73; Ta -0.05 -1.17 -2.35; N -1.41 -0.09 2.30; N 2.87 0.47 -0.99; N -0.38 0.64 -3.02; Ta -2.00 1.79 1.69; N 1.98 -1.84 -1.91; Ta 0.43 3.20 0.81; N 1.39 -2.96 0.88"}, "at_the_top": {"neighbours": {"N": {"count": 1, "shortest_Å": 1.48, "mean_Å": 1.48}, "Ta": {"count": 3, "shortest_Å": 2.2, "mean_Å": 2.34}}, "charge_e": 0.41, "volume_Å³": 12.0, "moment_μB": 0.0, "atoms_near": "N -1.09 0.40 0.91; N -0.42 0.35 -2.00; Ta -1.90 -0.51 -0.96; Ta 0.73 0.94 1.88; Ta -0.60 -1.71 1.84; N 1.28 -1.02 2.22; N 1.14 2.80 1.22; N 2.27 -2.41 -0.24; N -2.36 -2.35 -0.14; N -3.14 1.07 -0.74; N 3.41 0.17 0.56; Ta -2.04 1.17 2.62; N -0.94 3.38 -0.73"}, "moving_most_across_the_top": "N, 2.1 Å from the guest", "at_the_end": {"neighbours": {"N": {"count": 2, "shortest_Å": 1.41, "mean_Å": 1.44}, "Ta": {"count": 2, "shortest_Å": 2.21, "mean_Å": 2.31}}, "charge_e": 1.33, "volume_Å³": 7.1, "moment_μB": 0.0}, "jump_Å": 4.25, "neighbours_left_behind": 7, "other_atoms_that_moved_over_1_Å": [], "band": [[0.0, 0.0], [0.8, 0.46], [1.6, 1.21], [2.4, 2.54], [2.8, 2.26], [2.8, 2.92], [3.4, 2.02], [4.0, 1.22], [4.1, 0.67], [4.8, 1.02], [4.2, 1.06]], "band's_warnings": ["neb_end_point"], "other_bands'_tops_eV": ["3.84"], "moved_with_spin": false, "rise_in_the_cell's_pressure_from_start_to_top_GPa": 0.2, "estimated_change_at_a_relaxed_volume_eV": {"barrier": 0.0}}, "notes_on_the_results": {"doubts": ["At the end, the guest lies over 1 Å from its place in the hop of the host's own atom."]}}], "run_times": ["r²SCAN relaxations and elastic bands in our DFT code, for a hop into a vacancy, 8 runs (111 atoms): 20 to 132 s each on one H200.", "searches for lower electronic states, and single points in r²SCAN, PBEsol and RPBE, in our DFT code, 14 runs (111 to 112 atoms): 39 to 142 s each on one H200.", "a search for paths on the learned potential PET-MAD-S 1.6, 4 runs (111 atoms): 883 to 1,287 s each on 4 vCPUs (AMD EPYC).", "r²SCAN relaxations in our DFT code, of a guest on the host's site, 4 runs (112 atoms): 410 to 553 s each on 8 vCPUs (AMD EPYC).", "r²SCAN relaxation of an element's crystal in our DFT code, 2 runs (1 to 12 atoms): 8 to 11 s each on 8 vCPUs (AMD EPYC).", "PBEsol relaxation of an element's crystal in our DFT code, 2 runs (1 to 12 atoms): 7 to 8 s each on 8 vCPUs (AMD EPYC).", "RPBE relaxation of an element's crystal in our DFT code, 2 runs (1 to 12 atoms): 7 to 9 s each on 8 vCPUs (AMD EPYC).", "searches for lower electronic states, and single points in r²SCAN, PBEsol and RPBE, in our DFT code, 2 runs (112 atoms): 44 s each on one H100."]}